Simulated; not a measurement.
{"formula": "SrPd11Si", "space_group": "C2/m", "property": "Bader charges", "method": {"name": "r²SCAN, with Bader's analysis of the density", "program": "our DFT code", "known_error": "In our tests on over 100 crystals, our DFT code's and VASP's mean charges of an element differed by 0.01 e in the median, and by about 0.3 e at most, in perchlorates, where our DFT code's match a calculation with all the electrons."}, "notes": ["Sites are numbered by element in the order of the structure's list, and are given only where an element's atoms differ by 0.05 e or more.", "A Bader charge is not an oxidation state: in a salt it's usually smaller, and in an alloy it also counts how the atoms share the space.", "Our own script averages the atoms' charges, and gives any maximum of the density on a bond between two like atoms of a non-metal or metalloid to those atoms.", "Electrons between the atoms, as in an electride, count as an atom's unless the density has a maximum there."], "structure": {"cell": {"a": 5.184, "b": 12.909, "c": 6.698, "beta": 107.45}, "sites": [["Sr", "2a", 0, 0, 0], ["Pd", "2c", 0, 0, 0.5], ["Pd", "4e", 0.25, 0.25, 0], ["Pd", "8j", 0.0844, 0.3913, 0.2448], ["Pd", "8j", 0.1356, 0.1802, 0.3486], ["Si", "2d", 0, 0.5, 0.5]], "relaxed_in": "r²SCAN", "starting_structure": "a calculated one from the Alexandria database"}, "values": {"mean_charges_e": {"Sr": 1.44, "Pd": -0.23, "Si": 1.06}, "charges_of_unlike_sites_e": {"Pd1": -0.28, "Pd2": -0.18, "Pd3": -0.36, "Pd4": -0.1}, "mean_basin_volumes_Å3": {"Sr": 17.3, "Pd": 16.9, "Si": 10.7}}, "ground_state": {"method": "r²SCAN", "program": "our DFT code", "energy_above_hull_meV_per_atom": 32, "magnetic_order": "none"}, "run_times": {"this_property": ["Our DFT code, r²SCAN single point with Bader charges (13 atoms, 450 k-points): 30 s on 16 vCPUs (Intel Xeon)."]}}